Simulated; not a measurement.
{"material": "amorphous SiO₂/largely crystalline HfO₂ with an oxide layer of 75% W and 25% Yb", "family": "dipole layers between amorphous silica and largely crystalline hafnia", "design": {"dopant": "W", "codopant": "Yb", "share": 25}, "added_cations_1e14_per_cm2": {"W": 5.44, "Yb": 1.81}, "method": "Learned potentials made this structure. NEP89 quenched the two films, and PET-MAD relaxed them, and then, with every mass set to 25 u, melted the middle of the stack at 5000 K, held it at 3200 K for 4.5 ps, cooled it to 1400 K in 9 ps and then to 100 K, and relaxed it. r²SCAN in VASP at 420 eV (PAW, Γ point, dipole correction) then relaxed it for up to 12 steps, towards 0.12 eV/Å. Atoms tagged 0 stayed where the potentials put them, and those tagged 2 moved as one body. A threshold shift is the vacuum step of a blank, which is the same stack with a layer of HfO₂, less this stack's. The learned potential is poor for open 4f shells, so it melted Lu in place of Yb, and only the DFT relaxation tells the two apart. There Yb is trivalent, with its 4f electrons held in the core, so their levels are left out of the gap. Our DFT code has no PAW file of Eu, Gd or Yb with 4f in the core, so VASP calculated these cells. The undoped ones are our DFT code's.", "check_against_measurements": "This method missed its check: for six elements, differences between mean shifts were 0.32 V off, where 0.25 was allowed and predicting no change gives 0.44. That supports a large change's direction, and not its size. The other quantities are unchecked. No measured shift was compared for W. No measured shift was compared for Yb.", "limits": "There is no silicon channel, gate metal or fixed charge, and the layer was put at the interface by hand. The potentials have no explicit long-range electrostatics. PET-MAD's energies favour large dipoles more than r²SCAN's do, so it probably exaggerates differences between layers. The slab's free faces can set its gap. The melt's height is fixed by an assumed volume for each oxide, which the added thickness mostly repeats.", "note": "This is one small glass. Its step scatters from glass to glass by 0.6 to 1.2 V, depending on the layer, so only the mean of many is a prediction. A state's shares are of its weight inside VASP's PAW spheres, and another division would give other shares.", "zero_of_the_shifts": "The blank only adds HfO₂ to HfO₂, which should shift nothing, yet its vacuum step lies 0.26 ± 0.05 V from that of the stack with no layer, for an unknown cause. So the zero of these shifts is unsure by about that much, and those from the blank were mostly more negative than the measured ones. This layer's mean shift is negative from the blank and positive from the stack with no layer, so the calculation doesn't show which way it moves a threshold.", "threshold_shift_of_all_cells_V": {"mean": -0.183, "standard_error": 0.09, "cells": 126, "mean_from_the_stack_with_no_layer": 0.083}, "r2SCAN": {"vacuum_step_hafnia_less_silica_eV": -0.737, "slab_gap_eV": 1.756, "highest_filled_state_shares": {"Si": 0.0, "O": 0.92, "Hf": 0.08, "W": 0.0, "Yb": 0.01}, "lowest_empty_state_shares": {"Si": 0.0, "O": 0.21, "Hf": 0.02, "W": 0.75, "Yb": 0.0}, "threshold_shift_V": -0.742, "largest_force_left_eV_per_angstrom": 1.312, "dopants": {"W": {"effective_coordination_number": 4.85, "oxygen_bond_angstrom": 1.868, "share_of_its_oxygens_on_Si": 0.22, "share_of_its_oxygens_on_Hf": 0.48}, "Yb": {"effective_coordination_number": 4.94, "oxygen_bond_angstrom": 2.178, "share_of_its_oxygens_on_Si": 0.36, "share_of_its_oxygens_on_Hf": 0.36}}, "Si_O_Si_bridges": 43, "oxygens_on_one_Si": 10, "O_O_bonds": 0}, "structure_from_the_learned_potentials": {"cell_angstrom": [10.5, 10.5, 30.0], "elements": "Si O Si O O O O O O Si O O Si O O O Si O O O Si O O O Si O O O O O Si O Si Si Si Si Si Si O O O O O Si Si O O O Si O O Si O Si Si O O Si O Si O O O O Si O O O O O Si O O Hf O O O O O O O O Hf Hf O Hf O O Hf O O O O O O O O O Hf Hf Hf Hf Hf Hf Hf O Hf O O O O O Hf Hf Hf Hf O O O Hf O O O Hf O O O Hf O O O O O Hf Hf O O O O Hf O Hf O O O O O W W O O W Yb O O O W O O W O O W Yb O O O O O O O O O", "tags": "00101001100001000111111100000101000011100011011011010110011001000110111021122122111211212121211222121211122111121121221122221122221212211212122111111111111111111111111111111", "positions_angstrom": [[4.132, 8.754, 5.756], [2.688, 8.373, 5.055], [1.063, 0.11, 11.638], [7.721, 10.191, 6.118], [0.178, 9.241, 11.444], [3.812, 10.216, 6.364], [1.936, 1.716, 5.875], [4.38, 2.211, 10.125], [7.881, 10.29, 15.624], [5.612, 3.394, 6.468], [0.353, 2.418, 7.965], [10.269, 0.332, 6.471], [8.254, 7.881, 8.292], [9.592, 3.182, 10.055], [8.756, 3.938, 7.727], [3.432, 5.638, 8.175], [9.342, 2.672, 8.558], [1.864, 2.826, 10.061], [1.546, 7.258, 12.313], [5.689, 1.745, 13.019], [2.609, 6.897, 11.145], [5.111, 4.794, 10.269], [8.001, 3.317, 13.229], [1.728, 6.061, 10.007], [0.407, 1.832, 6.426], [3.043, 1.366, 8.144], [9.001, 9.326, 8.275], [4.945, 4.82, 6.045], [0.233, 7.231, 5.376], [2.341, 0.354, 10.632], [9.237, 6.753, 5.815], [3.17, 7.904, 9.926], [8.638, 3.799, 6.1], [2.546, 6.866, 8.8], [3.883, 5.871, 6.62], [1.753, 7.31, 5.902], [0.078, 7.923, 12.411], [8.959, 3.346, 14.572], [6.773, 2.943, 10.731], [9.83, 2.774, 5.599], [2.514, 5.866, 5.724], [5.71, 3.415, 8.073], [0.661, 4.019, 11.984], [1.246, 3.802, 13.454], [7.04, 8.724, 5.899], [8.296, 3.994, 15.86], [10.387, 8.08, 14.066], [8.46, 1.379, 8.08], [5.508, 3.323, 9.725], [0.135, 1.414, 11.465], [4.424, 7.41, 6.645], [7.795, 7.324, 11.375], [5.634, 8.903, 5.094], [5.243, 5.44, 11.764], [0.465, 2.876, 10.851], [9.16, 6.843, 7.438], [8.917, 5.226, 5.387], [2.915, 1.635, 9.729], [7.929, 7.364, 9.768], [3.354, 1.25, 6.576], [6.888, 8.104, 7.42], [9.296, 7.033, 11.975], [7.098, 3.296, 5.803], [4.581, 2.198, 6.064], [8.854, 0.055, 7.23], [3.911, 6.367, 11.922], [7.724, 0.907, 12.063], [1.863, 7.658, 7.522], [6.647, 6.29, 11.828], [5.202, 4.359, 12.944], [7.04, 2.394, 12.261], [8.114, 7.74, 5.152], [9.192, 1.539, 24.891], [1.407, 5.021, 16.047], [7.973, 5.147, 21.36], [6.383, 1.536, 24.941], [9.192, 5.041, 24.889], [8.017, 8.604, 21.272], [1.453, 3.287, 23.13], [3.948, 8.537, 24.892], [5.112, 2.639, 19.027], [1.491, 8.854, 17.354], [1.458, 8.373, 19.617], [10.487, 10.286, 24.518], [0.781, 4.176, 17.714], [4.046, 3.345, 20.722], [3.943, 1.544, 24.887], [5.188, 4.974, 20.688], [7.82, 1.538, 23.418], [5.858, 0.022, 20.232], [3.984, 6.786, 22.932], [1.862, 7.054, 15.714], [9.198, 8.539, 24.892], [2.459, 0.086, 15.522], [3.022, 3.795, 18.999], [3.94, 5.041, 24.893], [6.382, 5.037, 24.942], [3.978, 3.294, 22.932], [7.83, 5.458, 17.392], [5.237, 6.788, 24.518], [6.848, 8.836, 19.625], [2.571, 5.039, 23.416], [9.07, 3.57, 20.685], [9.175, 6.759, 20.66], [4.07, 6.548, 20.856], [6.703, 3.288, 23.128], [10.49, 6.788, 24.514], [2.671, 6.672, 19.393], [8.576, 4.254, 18.88], [8.538, 1.606, 21.192], [10.433, 5.145, 21.026], [9.229, 3.286, 22.934], [1.301, 5.031, 19.573], [0.809, 1.956, 18.31], [7.82, 5.038, 23.418], [4.08, 10.167, 20.815], [9.232, 10.286, 22.934], [1.133, 5.038, 24.939], [10.06, 6.352, 16.258], [9.58, 10.362, 20.832], [1.132, 1.537, 24.945], [6.389, 8.539, 24.944], [6.706, 10.287, 23.126], [5.232, 3.288, 24.516], [4.476, 9.284, 16.709], [5.165, 8.083, 20.351], [6.708, 6.789, 23.131], [5.24, 10.286, 24.516], [1.456, 10.288, 23.13], [3.982, 10.284, 22.935], [0.207, 6.769, 19.131], [9.232, 6.789, 22.932], [2.391, 4.674, 14.169], [2.575, 8.539, 23.418], [2.569, 1.538, 23.419], [3.221, 1.475, 21.193], [2.656, 4.874, 21.284], [1.459, 6.79, 23.124], [9.498, 8.542, 17.205], [10.483, 3.286, 24.518], [0.458, 2.958, 19.946], [7.824, 8.538, 23.419], [1.139, 8.536, 24.941], [2.726, 8.528, 21.311], [1.172, 2.219, 16.085], [9.528, 1.265, 17.512], [10.493, 8.487, 20.963], [8.671, 10.167, 17.225], [4.526, 3.651, 17.62], [5.104, 10.123, 11.18], [7.137, 6.896, 16.198], [0.312, 7.943, 15.865], [4.182, 3.008, 14.088], [0.639, 0.198, 19.554], [8.538, 10.082, 19.183], [7.39, 8.775, 11.988], [6.267, 10.213, 12.41], [10.493, 10.061, 15.643], [10.459, 4.188, 14.446], [0.836, 0.966, 14.817], [9.697, 1.829, 14.454], [2.732, 1.235, 17.839], [2.972, 10.028, 17.216], [6.322, 8.701, 15.763], [6.897, 9.524, 17.658], [1.314, 10.48, 13.247], [4.737, 2.633, 16.139], [5.574, 9.547, 13.915], [3.161, 9.571, 19.063], [7.83, 6.989, 19.06], [5.886, 4.803, 17.598], [3.249, 4.74, 16.709], [1.958, 2.335, 13.616]]}, "structure_after_r2SCAN": {"cell_angstrom": [10.5, 10.5, 30.0], "elements": "Si O Si O O O O O O Si O O Si O O O Si O O O Si O O O Si O O O O O Si O Si Si Si Si Si Si O O O O O Si Si O O O Si O O Si O Si Si O O Si O Si O O O O Si O O O O O Si O O Hf O O O O O O O O Hf Hf O Hf O O Hf O O O O O O O O O Hf Hf Hf Hf Hf Hf Hf O Hf O O O O O Hf Hf Hf Hf O O O Hf O O O Hf O O O Hf O O O O O Hf Hf O O O O Hf O Hf O O O O O W W O O W Yb O O O W O O W O O W Yb O O O O O O O O O", "tags": "00101001100001000111111100000101000011100011011011010110011001000110111021122122111211212121211222121211122111121121221122221122221212211212122111111111111111111111111111111", "positions_angstrom": [[4.132, 8.754, 5.756], [2.688, 8.373, 5.055], [1.145, 0.181, 11.584], [7.721, 10.191, 6.118], [0.259, 9.32, 11.406], [3.812, 10.216, 6.364], [1.936, 1.716, 5.875], [4.396, 2.352, 10.119], [8.17, 10.317, 15.426], [5.612, 3.394, 6.468], [0.353, 2.418, 7.965], [10.269, 0.332, 6.471], [8.254, 7.881, 8.292], [9.583, 3.2, 10.039], [8.756, 3.938, 7.727], [3.432, 5.638, 8.175], [9.342, 2.672, 8.558], [1.883, 2.893, 9.987], [1.659, 7.383, 12.293], [5.819, 1.882, 13.028], [2.703, 6.967, 11.135], [5.23, 4.914, 10.253], [8.176, 3.44, 13.16], [1.782, 6.088, 10.05], [0.407, 1.832, 6.426], [3.043, 1.366, 8.144], [9.001, 9.326, 8.275], [4.945, 4.82, 6.045], [0.233, 7.231, 5.376], [2.425, 0.434, 10.604], [9.237, 6.753, 5.815], [3.22, 7.933, 9.869], [8.638, 3.799, 6.1], [2.546, 6.866, 8.8], [3.883, 5.871, 6.62], [1.753, 7.31, 5.902], [0.182, 8.023, 12.402], [9.162, 3.449, 14.479], [6.831, 3.034, 10.709], [9.83, 2.774, 5.599], [2.514, 5.866, 5.724], [5.71, 3.415, 8.073], [0.663, 4.107, 11.862], [1.386, 3.904, 13.262], [7.04, 8.724, 5.899], [8.535, 4.093, 15.782], [10.55, 8.194, 14.059], [8.46, 1.379, 8.08], [5.563, 3.417, 9.725], [0.205, 1.474, 11.431], [4.424, 7.41, 6.645], [7.887, 7.451, 11.374], [5.634, 8.903, 5.094], [5.364, 5.56, 11.753], [0.487, 2.926, 10.781], [9.16, 6.843, 7.438], [8.917, 5.226, 5.387], [2.968, 1.716, 9.711], [7.989, 7.367, 9.769], [3.354, 1.25, 6.576], [6.888, 8.104, 7.42], [9.375, 7.159, 11.997], [7.098, 3.296, 5.803], [4.581, 2.198, 6.064], [8.854, 0.055, 7.23], [4.023, 6.476, 11.899], [7.85, 1.046, 12.026], [1.863, 7.658, 7.522], [6.739, 6.436, 11.855], [5.372, 4.485, 12.94], [7.151, 2.525, 12.245], [8.114, 7.74, 5.152], [9.6, 1.626, 24.692], [1.702, 5.009, 15.836], [8.368, 5.245, 21.174], [6.791, 1.624, 24.742], [9.601, 5.129, 24.689], [8.406, 8.688, 21.08], [1.861, 3.375, 22.93], [4.356, 8.625, 24.693], [5.486, 2.621, 18.927], [1.844, 8.949, 17.224], [1.858, 8.443, 19.443], [10.895, 10.373, 24.318], [1.191, 4.333, 17.58], [4.421, 3.457, 20.542], [4.351, 1.631, 24.688], [5.569, 5.058, 20.537], [8.228, 1.626, 23.219], [6.261, 0.085, 20.094], [4.392, 6.874, 22.733], [2.133, 7.023, 15.657], [9.607, 8.627, 24.692], [2.688, 0.245, 15.378], [3.493, 4.032, 18.766], [4.348, 5.129, 24.693], [6.79, 5.124, 24.743], [4.386, 3.382, 22.733], [8.134, 5.573, 17.267], [5.645, 6.876, 24.318], [7.225, 8.912, 19.445], [2.98, 5.127, 23.217], [9.453, 3.674, 20.513], [9.561, 6.857, 20.489], [4.46, 6.639, 20.67], [7.111, 3.376, 22.929], [10.898, 6.876, 24.314], [3.061, 6.78, 19.202], [8.942, 4.337, 18.712], [8.931, 1.701, 21.002], [10.808, 5.254, 20.855], [9.637, 3.374, 22.735], [1.686, 5.15, 19.424], [1.047, 2.103, 18.131], [8.228, 5.126, 23.218], [4.476, 10.259, 20.645], [9.64, 10.374, 22.734], [1.542, 5.126, 24.74], [10.292, 6.378, 16.186], [9.935, 10.456, 20.634], [1.541, 1.625, 24.746], [6.797, 8.627, 24.744], [7.114, 10.375, 22.926], [5.64, 3.376, 24.316], [4.803, 9.601, 16.564], [5.518, 8.162, 20.089], [7.116, 6.877, 22.932], [5.648, 10.374, 24.317], [1.864, 10.376, 22.93], [4.391, 10.372, 22.736], [0.597, 6.866, 18.972], [9.641, 6.877, 22.732], [2.547, 4.839, 13.833], [2.983, 8.627, 23.219], [2.977, 1.626, 23.219], [3.625, 1.571, 21.002], [3.041, 4.975, 21.09], [1.867, 6.878, 22.924], [9.8, 8.595, 17.139], [10.891, 3.374, 24.319], [0.846, 3.111, 19.77], [8.233, 8.626, 23.22], [1.548, 8.624, 24.742], [3.127, 8.608, 21.119], [1.42, 2.429, 15.923], [9.742, 1.447, 17.337], [10.887, 8.619, 20.75], [8.998, 10.285, 17.037], [4.925, 3.55, 17.46], [5.219, 10.325, 11.081], [7.385, 6.966, 16.07], [0.576, 7.972, 15.839], [4.314, 3.329, 14.279], [0.931, 0.404, 19.324], [8.886, 10.175, 18.996], [7.494, 8.937, 11.873], [6.362, 10.377, 12.351], [10.742, 10.19, 15.659], [10.665, 4.289, 14.345], [1.064, 1.088, 14.717], [9.891, 1.929, 14.387], [3.012, 1.463, 17.671], [3.264, 10.234, 17.087], [6.591, 8.8, 15.628], [7.239, 9.568, 17.493], [1.449, 10.545, 13.18], [5.308, 2.43, 16.068], [5.672, 9.609, 13.819], [3.476, 9.756, 18.913], [8.209, 7.059, 18.9], [6.177, 4.831, 17.429], [3.625, 4.302, 16.077], [2.095, 2.439, 13.468]]}, "run_times": ["melt and quench of 2 cells with the learned potential PET-MAD, 64 runs (173 atoms): 2,274 to 6,916 s each on 4 vCPUs (AMD EPYC, Intel Xeon).", "r²SCAN relaxation in VASP, 128 runs (173 atoms): 1,358 to 14,206 s each on 16 vCPUs (AMD EPYC, Intel Xeon).", "HSE06 single point in VASP, 4 runs (173 atoms): 2,264 to 3,886 s each on 16 vCPUs (AMD EPYC, Intel Xeon)."]}